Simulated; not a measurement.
{"material": "Sn₄As₃ on AlGaN₂(0001)", "family": "contacts to nitride semiconductors", "design": {"semiconductor": "AlGaN2", "face": "(0001)", "contact": "Sn4As3"}, "name": "Sn₄As₃ on AlGaN₂(0001)", "semiconductor": "AlGaN2", "semiconductor_face": "(0001)", "contact": "Sn4As3", "contact_structure": "relaxed from COD 1010003", "contact_space_group": "R-3m", "spin": "none, so any magnetic order is left out", "terminating_element": null, "segregated_element": null, "method": "Periodic cells of alternating semiconductor and contact, each with two interfaces and its own orientation of the contact, which takes the strain. The learned potential PET-MAD chose each cell's endings and arrangement. Our DFT code then relaxed all but the semiconductor's middle in r²SCAN (PAW, 480 eV). A barrier joins r²SCAN's Fermi level to the bulk's HSE06 band edges through the electrostatic potential in that middle, with spin–orbit coupling in the valence edge. It is the named face's, and the interface energy is the mean of that face's and the opposite one's. The interface energy is against the bulk semiconductor and the strained contact, whose strain energy is the learned potential's, at the chemical potentials given, which are in the middle of any range that is left free, and against the pure element for any added atoms. That with no reservoir has each cell at the potentials that favour it least, of those that the two crystals allow with the difference between the two mixed elements held as given. A relaxation has settled once its forces are under 0.12 eV/Å and the next step promises under 0.03 eV, or once they are under 0.35 eV/Å and two steps have gained under 0.03 eV.", "check_against_measurements": {"summary": "This method failed its comparison with measurements on such contacts. Against published electron barriers of 13 contacts on GaN and AlN, it was 1.16 eV off (root mean square), though studies of n-type and p-type layers differ by more than that among themselves. Within one study, the difference between two contacts was 1.00 eV off, which is worse than the 0.42 eV of predicting none. AlGaN₂, BN, most compounds and interface energies are unchecked. That comparison came before the search was made to favour stoichiometric faces, and a rerun of most of its cases was still worse than predicting none. The calculated gaps of GaN and AlN are 3.15 and 5.61 eV, against a measured 3.43 (Liu et al., MRS Proceedings) and 6.02 (Physical Review B 82, 075208, 2010). So these values are this method's, and aren't known to be a real contact's.", "properties": {}}, "notes": ["across this face the ordered alloy is a stack of pure planes, and each face is tried with only three of its four endings, so which parent compound's layer the contact meets, and a surplus of up to a plane, needn't be a preference", "on this polar face the barrier is rough, as the potential's slope in the semiconductor's middle is followed in a straight line to the face", "arsenic's chemical potential is against its layers as r²SCAN relaxed them, which lie much further apart than in grey arsenic", "every interface is clean and at 0 K; the search lets the outer 3 to 4 Å of each crystal mix, which for a reactive metal can take up most or all of the contact, as that may be only 11 Å thick", "the search is short and can miss the lowest arrangement, and the barriers have no image lowering or band bending", "the k-mesh is shifted to leave out the zone's centre, so states at a band's very edge aren't sampled; a negative barrier means that the Fermi level lies in the band, and its size is rough", "VASP supplied the band edges' small steps from the k-mesh to the true extrema, and the spin–orbit shift", "the two mixed elements' chemical potentials differ as the energies of formation of AlN and GaN do, or as nearly as the contact allows", "in choosing the cells, any more or less N than a stoichiometric face has was priced at whichever end of the semiconductor's range of chemical potentials favours it least", "AlGaN₂ is an ordered crystal, which stands for the alloy with equal parts", "the search could add or remove outer atoms, so the element that meets the contact needn't be the one that usually ends this face"], "electron_barrier_eV": 1.1, "hole_barrier_eV": 3.09, "hse06_band_gap_eV": 4.18, "interface_energy_J_per_m2": 1.13, "interface_energy_with_no_reservoir_J_per_m2": 1.15, "values_are": "means over the cells", "cells_without_a_result": 0, "barrier_standard_error_eV": 0.19, "barrier_standard_error_is": "from the 0.27 eV by which such a contact's cells usually scatter", "chemical_potentials_against_the_elements_eV": {"Al": -2.6, "Ga": -0.65, "N": -0.65, "Sn": -0.11, "As": -0.14}, "cells": [{"contact_face": "(0001)", "contact_strains_percent": [1.2, 1.2], "area_angstrom2": 60.0, "formula": "Al28As18Ga35N63Sn25", "electron_barrier_eV": 1.1, "hole_barrier_eV": 3.08, "interface_energy_J_per_m2": 1.12, "rough_electron_barrier_at_the_opposite_face_eV": 1.35, "k_mesh": [4, 4, 1], "largest_force_eV_per_angstrom": 0.069, "relaxation_settled": true, "thickest_mixed_layer_angstrom": 0.0, "contact_atoms": 43, "contact_atoms_over_3.6_angstrom_from_the_semiconductors": 32, "structure_from_the_learned_potential": {"lattice_angstrom": [[-1.573, 8.172, 0.0], [-6.291, -5.448, 0.0], [1.143, 1.281, 42.147]], "species": ["Sn", "Sn", "Sn", "Sn", "Sn", "As", "As", "N", "N", "N", "N", "N", "N", "N", "Ga", "Ga", "Ga", "Ga", "Ga", "Ga", "Ga", "N", "N", "N", "N", "N", "N", "N", "Al", "Al", "Al", "Al", "Al", "Al", "Al", "N", "N", "N", "N", "N", "N", "N", "Ga", "Ga", "Ga", "Ga", "Ga", "Ga", "Ga", "N", "N", "N", "N", "N", "N", "N", "Al", "Al", "Al", "Al", "Al", "Al", "Al", "N", "N", "N", "N", "N", "N", "N", "Ga", "Ga", "Ga", "Ga", "Ga", "Ga", "Ga", "N", "N", "N", "N", "N", "N", "N", "Al", "Al", "Al", "Al", "Al", "Al", "Al", "N", "N", "N", "N", "N", "N", "N", "Ga", "Ga", "Ga", "Ga", "Ga", "Ga", "Ga", "N", "N", "N", "N", "N", "N", "N", "Al", "Al", "Al", "Al", "Al", "Al", "Al", "N", "N", "N", "N", "N", "N", "N", "Ga", "Ga", "Ga", "Ga", "Ga", "Ga", "Ga", "As", "As", "As", "As", "Sn", "Sn", "Sn", "Sn", "Sn", "Sn", "Sn", "Sn", "As", "As", "As", "As", "Sn", "Sn", "Sn", "Sn", "As", "As", "As", "As", "Sn", "Sn", "Sn", "Sn", "As", "As", "As", "As", "Sn", "Sn", "Sn", "Sn"], "cartesian_positions_angstrom": [[-1.615, 7.902, -12.769], [-1.571, 2.949, -12.749], [-3.225, 0.018, -12.744], [-4.734, 2.715, -12.724], [-4.622, -2.715, -12.736], [-3.219, 5.418, -12.424], [-6.23, 0.023, -12.425], [-1.578, 8.146, -10.537], [-1.571, 2.74, -10.535], [-4.715, -2.726, -10.529], [-4.719, 2.722, -10.511], [-6.28, 0.001, -10.508], [-3.154, 5.447, -10.505], [-3.15, 0.004, -10.505], [-6.295, -3.643, -9.897], [-3.142, 1.82, -9.864], [-1.58, -0.882, -9.846], [-6.293, 1.838, -9.844], [-4.743, 4.524, -9.84], [-1.57, 4.526, -9.836], [-4.692, -0.924, -9.841], [-6.291, -3.637, -7.926], [-1.572, 4.546, -7.901], [-3.142, 1.818, -7.906], [-6.289, 1.813, -7.9], [-1.574, -0.913, -7.9], [-4.716, 4.54, -7.898], [-4.723, -0.91, -7.897], [-1.569, 2.718, -7.318], [-3.147, 0.003, -7.312], [-0.001, 0.002, -7.316], [-4.725, -2.729, -7.314], [-4.713, 2.721, -7.31], [-3.148, 5.45, -7.302], [-6.289, 0.002, -7.302], [-4.721, -2.725, -5.433], [-6.292, 0.001, -5.427], [-3.147, 0.001, -5.432], [-4.719, 2.724, -5.43], [-0.001, 0.002, -5.434], [-1.572, 2.725, -5.436], [-3.146, 5.448, -5.427], [-6.292, -3.631, -4.752], [-1.574, 4.539, -4.751], [-4.718, -0.908, -4.752], [-6.292, 1.818, -4.752], [-1.573, -0.906, -4.752], [-3.145, 1.817, -4.753], [-4.721, 4.54, -4.752], [-6.291, -3.632, -2.798], [-1.573, 4.54, -2.798], [-4.718, -0.908, -2.798], [-6.291, 1.816, -2.798], [-1.573, -0.908, -2.798], [-3.145, 1.816, -2.798], [-4.718, 4.54, -2.798], [-4.718, -2.724, -2.226], [-6.291, 0.0, -2.226], [-3.145, 0.0, -2.226], [-4.718, 2.724, -2.226], [0.0, 0.0, -2.226], [-1.573, 2.724, -2.226], [-3.145, 5.448, -2.226], [-4.718, -2.724, -0.334], [-6.291, 0.0, -0.334], [-3.145, 0.0, -0.334], [-4.718, 2.724, -0.334], [0.0, 0.0, -0.334], [-1.573, 2.724, -0.334], [-3.145, 5.448, -0.334], [-6.291, -3.632, 0.334], [-1.573, 4.54, 0.334], [-4.718, -0.908, 0.334], [-6.291, 1.816, 0.334], [-1.573, -0.908, 0.334], [-3.145, 1.816, 0.334], [-4.718, 4.54, 0.334], [-6.291, -3.632, 2.3], [-1.573, 4.54, 2.3], [-4.718, -0.908, 2.3], [-6.291, 1.816, 2.3], [-1.573, -0.908, 2.3], [-3.145, 1.816, 2.3], [-4.718, 4.54, 2.3], [-4.718, -2.724, 2.872], [-6.291, 0.0, 2.872], [-3.145, 0.0, 2.872], [-4.718, 2.724, 2.872], [0.0, 0.0, 2.872], [-1.573, 2.724, 2.872], [-3.145, 5.448, 2.872], [-4.721, -2.728, 4.775], [-6.292, -0.002, 4.775], [-3.144, 0.002, 4.775], [-4.722, 2.727, 4.775], [-0.004, 0.005, 4.775], [-1.568, 2.726, 4.775], [-3.146, 5.449, 4.775], [-6.291, -3.631, 5.435], [-1.576, 4.54, 5.421], [-4.714, -0.913, 5.412], [-6.299, 1.816, 5.412], [-1.571, -0.908, 5.421], [-3.143, 1.824, 5.411], [-4.719, 4.544, 5.421], [-4.699, -0.921, 7.389], [-6.312, 1.808, 7.39], [-3.141, 1.84, 7.388], [-1.574, -0.91, 7.406], [-4.714, 4.541, 7.406], [-1.574, 4.544, 7.406], [-6.29, -3.631, 7.433], [-3.14, 0.026, 7.913], [-4.74, 2.717, 7.913], [-6.271, -0.015, 7.913], [-3.145, 5.449, 7.959], [-1.572, 2.74, 7.969], [-0.012, -0.005, 7.968], [-4.705, -2.73, 7.969], [-3.134, 0.087, 9.806], [-4.798, 2.693, 9.807], [-6.223, -0.05, 9.808], [-1.569, 2.773, 9.912], [-3.147, 5.451, 9.902], [-4.68, -2.748, 9.912], [-0.043, -0.016, 9.913], [-3.184, 1.888, 10.496], [-1.525, 4.604, 10.529], [-6.333, 1.751, 10.494], [-4.639, -0.908, 10.498], [-1.65, -0.892, 10.53], [-4.69, 4.469, 10.532], [-6.292, -3.627, 10.55], [-3.789, 3.161, 12.692], [-3.246, -1.011, 12.693], [-7.131, 0.605, 12.694], [-6.291, -3.621, 13.004], [-4.72, 0.92, 14.085], [-1.581, 3.671, 14.205], [-3.914, -3.166, 14.215], [-0.8, -0.452, 14.213], [-2.381, 1.409, 16.422], [-5.461, -1.379, 16.428], [-3.153, 5.445, 16.493], [-6.338, 2.683, 16.423], [-3.139, -0.854, 17.828], [-6.298, -3.631, 17.808], [-3.988, 3.167, 17.827], [-7.045, 0.421, 17.829], [-3.958, -3.218, 19.742], [-0.817, -0.46, 19.751], [-4.744, 0.876, 19.742], [-1.592, 3.609, 19.744], [-6.302, 2.716, 21.357], [-3.162, 5.44, 21.351], [-5.522, -1.372, 21.354], [-2.374, 1.355, 21.362], [-3.17, -0.916, 22.937], [-6.318, -3.67, 22.952], [-3.966, 3.175, 22.956], [-7.096, 0.418, 22.931], [-3.913, -3.204, 24.928], [-0.786, -0.432, 24.902], [-4.734, 0.901, 24.891], [-1.585, 3.647, 24.906], [-6.299, 2.72, 26.297], [-3.143, 5.453, 26.322], [-5.506, -1.376, 26.289], [-2.372, 1.362, 26.236]]}, "structure_relaxed_in_r2scan": {"lattice_angstrom": [[-1.573, 8.172, 0.0], [-6.291, -5.448, 0.0], [1.23, 1.038, 42.236]], "species": ["Sn", "Sn", "Sn", "Sn", "Sn", "As", "As", "N", "N", "N", "N", "N", "N", "N", "Ga", "Ga", "Ga", "Ga", "Ga", "Ga", "Ga", "N", "N", "N", "N", "N", "N", "N", "Al", "Al", "Al", "Al", "Al", "Al", "Al", "N", "N", "N", "N", "N", "N", "N", "Ga", "Ga", "Ga", "Ga", "Ga", "Ga", "Ga", "N", "N", "N", "N", "N", "N", "N", "Al", "Al", "Al", "Al", "Al", "Al", "Al", "N", "N", "N", "N", "N", "N", "N", "Ga", "Ga", "Ga", "Ga", "Ga", "Ga", "Ga", "N", "N", "N", "N", "N", "N", "N", "Al", "Al", "Al", "Al", "Al", "Al", "Al", "N", "N", "N", "N", "N", "N", "N", "Ga", "Ga", "Ga", "Ga", "Ga", "Ga", "Ga", "N", "N", "N", "N", "N", "N", "N", "Al", "Al", "Al", "Al", "Al", "Al", "Al", "N", "N", "N", "N", "N", "N", "N", "Ga", "Ga", "Ga", "Ga", "Ga", "Ga", "Ga", "As", "As", "As", "As", "Sn", "Sn", "Sn", "Sn", "Sn", "Sn", "Sn", "Sn", "As", "As", "As", "As", "Sn", "Sn", "Sn", "Sn", "As", "As", "As", "As", "Sn", "Sn", "Sn", "Sn", "As", "As", "As", "As", "Sn", "Sn", "Sn", "Sn"], "cartesian_positions_angstrom": [[-1.634, 7.967, -12.788], [-1.469, 2.88, -12.763], [-3.316, -0.004, -12.756], [-4.704, 2.762, -12.735], [-4.568, -2.68, -12.747], [-3.178, 5.445, -12.44], [-6.299, -0.064, -12.436], [-1.578, 8.151, -10.523], [-1.568, 2.736, -10.512], [-4.704, -2.72, -10.513], [-4.715, 2.726, -10.513], [-6.29, -0.011, -10.504], [-3.149, 5.45, -10.501], [-3.161, 0.001, -10.482], [-6.287, -3.641, -9.898], [-3.138, 1.817, -9.87], [-1.582, -0.878, -9.851], [-6.293, 1.836, -9.861], [-4.738, 4.527, -9.842], [-1.576, 4.518, -9.832], [-4.696, -0.925, -9.831], [-6.288, -3.636, -7.908], [-1.574, 4.547, -7.883], [-3.142, 1.819, -7.891], [-6.286, 1.812, -7.896], [-1.574, -0.912, -7.887], [-4.714, 4.54, -7.884], [-4.726, -0.91, -7.875], [-1.568, 2.718, -7.323], [-3.146, 0.004, -7.319], [0.001, 0.0, -7.325], [-4.724, -2.729, -7.316], [-4.712, 2.721, -7.316], [-3.147, 5.451, -7.304], [-6.291, 0.003, -7.304], [-4.718, -2.726, -5.422], [-6.292, 0.001, -5.417], [-3.145, 0.0, -5.424], [-4.718, 2.723, -5.423], [0.001, -0.0, -5.428], [-1.57, 2.724, -5.427], [-3.146, 5.447, -5.416], [-6.291, -3.633, -4.76], [-1.573, 4.538, -4.758], [-4.717, -0.909, -4.76], [-6.292, 1.818, -4.758], [-1.572, -0.906, -4.76], [-3.144, 1.816, -4.761], [-4.72, 4.539, -4.758], [-6.291, -3.632, -2.798], [-1.573, 4.54, -2.798], [-4.718, -0.908, -2.798], [-6.291, 1.816, -2.798], [-1.573, -0.908, -2.798], [-3.145, 1.816, -2.798], [-4.718, 4.54, -2.798], [-4.718, -2.724, -2.226], [-6.291, 0.0, -2.226], [-3.145, 0.0, -2.226], [-4.718, 2.724, -2.226], [0.0, 0.0, -2.226], [-1.573, 2.724, -2.226], [-3.145, 5.448, -2.226], [-4.718, -2.724, -0.334], [-6.291, 0.0, -0.334], [-3.145, 0.0, -0.334], [-4.718, 2.724, -0.334], [0.0, 0.0, -0.334], [-1.573, 2.724, -0.334], [-3.145, 5.448, -0.334], [-6.291, -3.632, 0.334], [-1.573, 4.54, 0.334], [-4.718, -0.908, 0.334], [-6.291, 1.816, 0.334], [-1.573, -0.908, 0.334], [-3.145, 1.816, 0.334], [-4.718, 4.54, 0.334], [-6.291, -3.632, 2.3], [-1.573, 4.54, 2.3], [-4.718, -0.908, 2.3], [-6.291, 1.816, 2.3], [-1.573, -0.908, 2.3], [-3.145, 1.816, 2.3], [-4.718, 4.54, 2.3], [-4.718, -2.724, 2.872], [-6.291, 0.0, 2.872], [-3.145, 0.0, 2.872], [-4.718, 2.724, 2.872], [0.0, 0.0, 2.872], [-1.573, 2.724, 2.872], [-3.145, 5.448, 2.872], [-4.72, -2.73, 4.768], [-6.29, -0.004, 4.768], [-3.142, 0.003, 4.767], [-4.722, 2.725, 4.768], [-0.005, 0.005, 4.768], [-1.566, 2.726, 4.768], [-3.146, 5.448, 4.767], [-6.291, -3.632, 5.444], [-1.575, 4.539, 5.429], [-4.712, -0.915, 5.418], [-6.3, 1.815, 5.418], [-1.571, -0.909, 5.429], [-3.142, 1.825, 5.418], [-4.718, 4.542, 5.429], [-4.696, -0.922, 7.378], [-6.315, 1.806, 7.377], [-3.143, 1.842, 7.378], [-1.576, -0.91, 7.396], [-4.716, 4.539, 7.396], [-1.574, 4.544, 7.396], [-6.291, -3.631, 7.424], [-3.141, 0.03, 7.934], [-4.746, 2.713, 7.93], [-6.268, -0.017, 7.928], [-3.147, 5.448, 7.974], [-1.573, 2.74, 7.988], [-0.014, -0.007, 7.988], [-4.705, -2.73, 7.99], [-3.13, 0.1, 9.808], [-4.81, 2.684, 9.804], [-6.211, -0.06, 9.801], [-1.567, 2.776, 9.908], [-3.148, 5.446, 9.893], [-4.679, -2.751, 9.911], [-0.046, -0.02, 9.909], [-3.186, 1.901, 10.532], [-1.522, 4.61, 10.551], [-6.341, 1.737, 10.526], [-4.626, -0.91, 10.532], [-1.654, -0.901, 10.559], [-4.689, 4.46, 10.556], [-6.292, -3.632, 10.567], [-3.816, 3.155, 12.684], [-3.237, -0.994, 12.692], [-7.119, 0.578, 12.675], [-6.31, -3.627, 12.997], [-4.729, 0.915, 14.096], [-1.623, 3.589, 14.258], [-3.971, -3.113, 14.262], [-0.735, -0.465, 14.244], [-2.381, 1.384, 16.455], [-5.49, -1.367, 16.468], [-3.164, 5.446, 16.493], [-6.328, 2.712, 16.459], [-3.162, -0.924, 17.817], [-6.321, -3.657, 17.801], [-3.978, 3.14, 17.804], [-7.089, 0.418, 17.806], [-3.904, -3.065, 19.769], [-0.763, -0.33, 19.79], [-4.704, 1.022, 19.788], [-1.549, 3.742, 19.787], [-6.304, 2.752, 21.362], [-3.16, 5.469, 21.358], [-5.5, -1.338, 21.346], [-2.37, 1.398, 21.357], [-3.124, -0.824, 22.918], [-6.285, -3.536, 22.931], [-3.928, 3.262, 22.941], [-7.069, 0.536, 22.912], [-3.969, -3.268, 24.953], [-0.832, -0.535, 24.913], [-4.76, 0.849, 24.871], [-1.616, 3.581, 24.928], [-6.336, 2.629, 26.283], [-3.188, 5.4, 26.321], [-5.527, -1.396, 26.262], [-2.409, 1.292, 26.238]]}}, {"contact_face": "(0001)", "contact_strains_percent": [1.2, 1.2], "area_angstrom2": 60.0, "formula": "Al28As18Ga35N63Sn25", "electron_barrier_eV": 1.09, "hole_barrier_eV": 3.1, "interface_energy_J_per_m2": 1.15, "rough_electron_barrier_at_the_opposite_face_eV": 1.44, "k_mesh": [4, 4, 1], "largest_force_eV_per_angstrom": 0.075, "relaxation_settled": true, "thickest_mixed_layer_angstrom": 0.0, "contact_atoms": 43, "contact_atoms_over_3.6_angstrom_from_the_semiconductors": 32, "structure_from_the_learned_potential": {"lattice_angstrom": [[-1.573, 8.172, 0.0], [-6.291, -5.448, 0.0], [2.085, -1.241, 42.186]], "species": ["Sn", "Sn", "Sn", "Sn", "Sn", "As", "As", "N", "N", "N", "N", "N", "N", "N", "Ga", "Ga", "Ga", "Ga", "Ga", "Ga", "Ga", "N", "N", "N", "N", "N", "N", "N", "Al", "Al", "Al", "Al", "Al", "Al", "Al", "N", "N", "N", "N", "N", "N", "N", "Ga", "Ga", "Ga", "Ga", "Ga", "Ga", "Ga", "N", "N", "N", "N", "N", "N", "N", "Al", "Al", "Al", "Al", "Al", "Al", "Al", "N", "N", "N", "N", "N", "N", "N", "Ga", "Ga", "Ga", "Ga", "Ga", "Ga", "Ga", "N", "N", "N", "N", "N", "N", "N", "Al", "Al", "Al", "Al", "Al", "Al", "Al", "N", "N", "N", "N", "N", "N", "N", "Ga", "Ga", "Ga", "Ga", "Ga", "Ga", "Ga", "N", "N", "N", "N", "N", "N", "N", "Al", "Al", "Al", "Al", "Al", "Al", "Al", "N", "N", "N", "N", "N", "N", "N", "Ga", "Ga", "Ga", "Ga", "Ga", "Ga", "Ga", "As", "As", "As", "As", "Sn", "Sn", "Sn", "Sn", "Sn", "Sn", "Sn", "Sn", "As", "As", "As", "As", "Sn", "Sn", "Sn", "Sn", "As", "As", "As", "As", "Sn", "Sn", "Sn", "Sn", "As", "As", "As", "As", "Sn", "Sn", "Sn", "Sn"], "cartesian_positions_angstrom": [[-2.956, -0.158, -12.778], [-6.508, 0.133, -12.756], [-4.766, -2.795, -12.75], [-4.677, 2.795, -12.735], [-1.566, 2.713, -12.718], [-3.172, 5.371, -12.425], [-6.278, -5.38, -12.429], [-3.132, -0.014, -10.54], [-4.714, 2.726, -10.527], [-6.307, 0.013, -10.529], [-1.574, 2.722, -10.511], [-6.288, -5.441, -10.512], [-3.148, 5.439, -10.509], [-4.723, -2.727, -10.514], [-4.72, -0.902, -9.893], [-3.145, 1.804, -9.874], [-6.268, 1.808, -9.851], [-1.554, 4.527, -9.843], [-4.746, 4.527, -9.844], [-1.588, -0.902, -9.841], [-6.291, -3.604, -9.839], [-3.147, 1.812, -7.914], [-4.72, -0.906, -7.922], [-6.292, 1.821, -7.905], [-1.566, -0.913, -7.903], [-1.575, 4.539, -7.899], [-4.715, 4.542, -7.899], [-6.292, -3.636, -7.896], [-3.151, -0.001, -7.32], [-4.718, -2.717, -7.315], [-6.288, -0.0, -7.317], [-4.714, 2.722, -7.313], [-1.579, 2.719, -7.312], [0.003, -0.0, -7.303], [-3.144, 5.445, -7.303], [-4.719, -2.722, -5.434], [-6.291, 0.001, -5.435], [-3.146, -0.0, -5.437], [-4.719, 2.724, -5.433], [-0.001, -0.0, -5.427], [-1.575, 2.724, -5.432], [-3.147, 5.449, -5.428], [-6.291, -3.63, -4.754], [-1.572, 4.54, -4.753], [-4.718, -0.907, -4.754], [-6.291, 1.816, -4.753], [-1.575, -0.906, -4.752], [-3.147, 1.815, -4.754], [-4.72, 4.54, -4.753], [-6.291, -3.632, -2.798], [-1.573, 4.54, -2.798], [-4.718, -0.908, -2.798], [-6.291, 1.816, -2.798], [-1.573, -0.908, -2.798], [-3.145, 1.816, -2.798], [-4.718, 4.54, -2.798], [-4.718, -2.724, -2.226], [-6.291, 0.0, -2.226], [-3.145, 0.0, -2.226], [-4.718, 2.724, -2.226], [0.0, 0.0, -2.226], [-1.573, 2.724, -2.226], [-3.145, 5.448, -2.226], [-4.718, -2.724, -0.334], [-6.291, 0.0, -0.334], [-3.145, 0.0, -0.334], [-4.718, 2.724, -0.334], [0.0, 0.0, -0.334], [-1.573, 2.724, -0.334], [-3.145, 5.448, -0.334], [-6.291, -3.632, 0.334], [-1.573, 4.54, 0.334], [-4.718, -0.908, 0.334], [-6.291, 1.816, 0.334], [-1.573, -0.908, 0.334], [-3.145, 1.816, 0.334], [-4.718, 4.54, 0.334], [-6.291, -3.632, 2.3], [-1.573, 4.54, 2.3], [-4.718, -0.908, 2.3], [-6.291, 1.816, 2.3], [-1.573, -0.908, 2.3], [-3.145, 1.816, 2.3], [-4.718, 4.54, 2.3], [-4.718, -2.724, 2.872], [-6.291, 0.0, 2.872], [-3.145, 0.0, 2.872], [-4.718, 2.724, 2.872], [0.0, 0.0, 2.872], [-1.573, 2.724, 2.872], [-3.145, 5.448, 2.872], [-4.719, -2.723, 4.775], [-6.288, 0.002, 4.776], [-3.15, 0.007, 4.775], [-4.712, 2.725, 4.775], [-0.003, 0.003, 4.776], [-1.576, 2.718, 4.775], [-3.147, 5.445, 4.776], [-6.292, -3.628, 5.423], [-1.568, 4.534, 5.409], [-4.715, -0.908, 5.422], [-6.288, 1.825, 5.41], [-1.582, -0.907, 5.409], [-3.146, 1.817, 5.438], [-4.722, 4.539, 5.422], [-6.289, -3.631, 7.408], [-4.719, 4.542, 7.406], [-1.553, 4.526, 7.387], [-3.145, 1.816, 7.441], [-6.287, 1.841, 7.387], [-1.593, -0.917, 7.388], [-4.717, -0.909, 7.407], [-6.314, -5.455, 7.909], [-6.285, 0.026, 7.907], [-3.155, -0.007, 7.972], [-3.126, 5.432, 7.908], [-4.718, -2.724, 7.965], [-4.718, 2.739, 7.971], [-1.56, 2.72, 7.971], [-6.374, -5.479, 9.804], [-6.278, 0.09, 9.8], [-3.177, -0.019, 9.922], [-3.076, 5.394, 9.801], [-4.72, -2.722, 9.895], [-4.722, 2.763, 9.921], [-1.539, 2.71, 9.921], [-1.612, -0.986, 10.479], [-4.79, -0.895, 10.544], [-6.34, 1.891, 10.477], [-6.266, -3.695, 10.546], [-1.484, 4.548, 10.478], [-4.676, 4.598, 10.544], [-3.146, 1.819, 10.558], [-5.518, -4.902, 12.706], [-2.426, -2.315, 12.704], [-6.218, -0.93, 12.709], [-3.144, 1.822, 13.001], [-5.512, 1.296, 14.189], [-1.502, 0.039, 14.186], [-4.716, -2.72, 14.19], [-2.416, 4.14, 14.182], [-4.711, 3.662, 16.44], [-1.597, 6.351, 16.483], [-4.003, -0.446, 16.439], [-0.796, 2.218, 16.444], [-3.157, 1.816, 17.83], [-6.31, -0.943, 17.836], [-2.401, -2.247, 17.834], [-5.483, -4.981, 17.837], [-1.646, -0.015, 19.754], [-4.796, -2.746, 19.746], [-2.453, 4.053, 19.754], [-5.572, 1.322, 19.761], [-1.614, 6.344, 21.362], [-4.768, 3.619, 21.369], [-0.828, 2.265, 21.364], [-3.964, -0.468, 21.371], [-3.221, 1.8, 22.942], [-6.353, -0.926, 22.946], [-2.424, -2.312, 22.966], [-5.592, -5.027, 22.954], [-1.551, 0.014, 24.95], [-4.734, -2.719, 24.929], [-2.386, 4.101, 24.929], [-5.522, 1.363, 24.901], [-1.586, 6.356, 26.305], [-4.737, 3.629, 26.28], [-0.803, 2.284, 26.343], [-3.948, -0.454, 26.273]]}, "structure_relaxed_in_r2scan": {"lattice_angstrom": [[-1.573, 8.172, 0.0], [-6.291, -5.448, 0.0], [2.313, -1.429, 42.169]], "species": ["Sn", "Sn", "Sn", "Sn", "Sn", "As", "As", "N", "N", "N", "N", "N", "N", "N", "Ga", "Ga", "Ga", "Ga", "Ga", "Ga", "Ga", "N", "N", "N", "N", "N", "N", "N", "Al", "Al", "Al", "Al", "Al", "Al", "Al", "N", "N", "N", "N", "N", "N", "N", "Ga", "Ga", "Ga", "Ga", "Ga", "Ga", "Ga", "N", "N", "N", "N", "N", "N", "N", "Al", "Al", "Al", "Al", "Al", "Al", "Al", "N", "N", "N", "N", "N", "N", "N", "Ga", "Ga", "Ga", "Ga", "Ga", "Ga", "Ga", "N", "N", "N", "N", "N", "N", "N", "Al", "Al", "Al", "Al", "Al", "Al", "Al", "N", "N", "N", "N", "N", "N", "N", "Ga", "Ga", "Ga", "Ga", "Ga", "Ga", "Ga", "N", "N", "N", "N", "N", "N", "N", "Al", "Al", "Al", "Al", "Al", "Al", "Al", "N", "N", "N", "N", "N", "N", "N", "Ga", "Ga", "Ga", "Ga", "Ga", "Ga", "Ga", "As", "As", "As", "As", "Sn", "Sn", "Sn", "Sn", "Sn", "Sn", "Sn", "Sn", "As", "As", "As", "As", "Sn", "Sn", "Sn", "Sn", "As", "As", "As", "As", "Sn", "Sn", "Sn", "Sn", "As", "As", "As", "As", "Sn", "Sn", "Sn", "Sn"], "cartesian_positions_angstrom": [[-3.044, -0.158, -12.77], [-6.393, 0.11, -12.74], [-4.747, -2.765, -12.761], [-4.723, 2.754, -12.772], [-1.584, 2.736, -12.725], [-3.08, 5.281, -12.443], [-6.356, -5.308, -12.441], [-3.137, -0.013, -10.507], [-4.718, 2.726, -10.525], [-6.304, 0.011, -10.494], [-1.572, 2.725, -10.499], [-6.303, -5.43, -10.515], [-3.13, 5.429, -10.508], [-4.719, -2.726, -10.49], [-4.72, -0.904, -9.877], [-3.149, 1.807, -9.876], [-6.273, 1.815, -9.862], [-1.548, 4.525, -9.83], [-4.74, 4.525, -9.854], [-1.591, -0.907, -9.849], [-6.29, -3.598, -9.835], [-3.147, 1.814, -7.896], [-4.72, -0.906, -7.893], [-6.295, 1.824, -7.896], [-1.564, -0.916, -7.893], [-1.574, 4.537, -7.875], [-4.712, 4.542, -7.888], [-6.294, -3.636, -7.878], [-3.148, -0.001, -7.326], [-4.716, -2.719, -7.32], [-6.287, 0.002, -7.32], [-4.715, 2.724, -7.32], [-1.579, 2.719, -7.311], [0.002, -0.001, -7.307], [-3.144, 5.444, -7.306], [-4.718, -2.724, -5.424], [-6.29, 0.002, -5.424], [-3.143, -0.001, -5.428], [-4.718, 2.723, -5.425], [-0.0, -0.001, -5.418], [-1.574, 2.723, -5.419], [-3.146, 5.448, -5.417], [-6.29, -3.631, -4.76], [-1.571, 4.54, -4.76], [-4.717, -0.908, -4.762], [-6.29, 1.816, -4.759], [-1.574, -0.908, -4.758], [-3.146, 1.814, -4.76], [-4.719, 4.539, -4.759], [-6.291, -3.632, -2.798], [-1.573, 4.54, -2.798], [-4.718, -0.908, -2.798], [-6.291, 1.816, -2.798], [-1.573, -0.908, -2.798], [-3.145, 1.816, -2.798], [-4.718, 4.54, -2.798], [-4.718, -2.724, -2.226], [-6.291, 0.0, -2.226], [-3.145, 0.0, -2.226], [-4.718, 2.724, -2.226], [0.0, 0.0, -2.226], [-1.573, 2.724, -2.226], [-3.145, 5.448, -2.226], [-4.718, -2.724, -0.334], [-6.291, 0.0, -0.334], [-3.145, 0.0, -0.334], [-4.718, 2.724, -0.334], [0.0, 0.0, -0.334], [-1.573, 2.724, -0.334], [-3.145, 5.448, -0.334], [-6.291, -3.632, 0.334], [-1.573, 4.54, 0.334], [-4.718, -0.908, 0.334], [-6.291, 1.816, 0.334], [-1.573, -0.908, 0.334], [-3.145, 1.816, 0.334], [-4.718, 4.54, 0.334], [-6.291, -3.632, 2.3], [-1.573, 4.54, 2.3], [-4.718, -0.908, 2.3], [-6.291, 1.816, 2.3], [-1.573, -0.908, 2.3], [-3.145, 1.816, 2.3], [-4.718, 4.54, 2.3], [-4.718, -2.724, 2.872], [-6.291, 0.0, 2.872], [-3.145, 0.0, 2.872], [-4.718, 2.724, 2.872], [0.0, 0.0, 2.872], [-1.573, 2.724, 2.872], [-3.145, 5.448, 2.872], [-4.72, -2.724, 4.768], [-6.29, 0.003, 4.768], [-3.152, 0.006, 4.768], [-4.712, 2.725, 4.768], [-0.005, 0.001, 4.768], [-1.577, 2.717, 4.768], [-3.146, 5.445, 4.768], [-6.293, -3.629, 5.429], [-1.569, 4.532, 5.418], [-4.718, -0.908, 5.429], [-6.288, 1.825, 5.418], [-1.584, -0.908, 5.417], [-3.147, 1.816, 5.447], [-4.722, 4.539, 5.429], [-6.294, -3.633, 7.396], [-4.722, 4.543, 7.395], [-1.555, 4.526, 7.378], [-3.148, 1.817, 7.432], [-6.291, 1.842, 7.378], [-1.6, -0.916, 7.378], [-4.724, -0.908, 7.395], [-6.32, -5.458, 7.928], [-6.29, 0.028, 7.93], [-3.163, -0.009, 7.993], [-3.127, 5.432, 7.926], [-4.723, -2.723, 7.976], [-4.723, 2.741, 7.991], [-1.562, 2.719, 7.994], [-6.385, -5.488, 9.803], [-6.282, 0.097, 9.806], [-3.19, -0.023, 9.919], [-3.072, 5.39, 9.8], [-4.726, -2.726, 9.878], [-4.723, 2.773, 9.918], [-1.539, 2.704, 9.92], [-1.625, -0.992, 10.51], [-4.802, -0.908, 10.58], [-6.342, 1.899, 10.51], [-6.263, -3.704, 10.574], [-1.484, 4.544, 10.516], [-4.68, 4.61, 10.568], [-3.151, 1.816, 10.574], [-5.514, -4.904, 12.705], [-2.466, -2.307, 12.692], [-6.236, -0.97, 12.704], [-3.154, 1.817, 12.994], [-5.493, 1.219, 14.214], [-1.496, 0.082, 14.214], [-4.733, -2.731, 14.242], [-2.497, 4.139, 14.2], [-4.72, 3.65, 16.462], [-1.584, 6.364, 16.482], [-3.969, -0.438, 16.476], [-0.807, 2.262, 16.462], [-3.154, 1.855, 17.821], [-6.305, -0.884, 17.818], [-2.376, -2.232, 17.805], [-5.5, -4.953, 17.802], [-1.635, -0.101, 19.798], [-4.77, -2.825, 19.776], [-2.432, 3.98, 19.779], [-5.578, 1.253, 19.779], [-1.604, 6.351, 21.378], [-4.748, 3.619, 21.351], [-0.811, 2.258, 21.345], [-3.977, -0.473, 21.357], [-3.192, 1.739, 22.92], [-6.343, -0.982, 22.932], [-2.418, -2.37, 22.927], [-5.571, -5.056, 22.937], [-1.543, 0.116, 24.931], [-4.739, -2.646, 24.908], [-2.388, 4.164, 24.932], [-5.493, 1.426, 24.873], [-1.556, 6.435, 26.246], [-4.761, 3.686, 26.261], [-0.793, 2.367, 26.331], [-3.925, -0.385, 26.249]]}}], "run_times": ["structure search with the learned potential PET-MAD, 2 runs (169 atoms): 839 to 947 s each on 16 vCPUs (AMD EPYC).", "r²SCAN relaxation in our DFT code, 2 runs (169 atoms): 320 to 523 s each on 16 vCPUs (AMD EPYC, Intel Xeon).", "r²SCAN single point in our DFT code (169 atoms): 1,044 s on 16 vCPUs (AMD EPYC).", "r²SCAN single point in our DFT code (169 atoms): 318 s on 16 vCPUs (AMD EPYC)."]}